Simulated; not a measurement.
{"formula": "Mg2Hg2RuO6", "space_group": "C2/m", "property": "Bader charges", "method": {"name": "r²SCAN, with Bader's analysis of the density", "program": "our DFT code", "known_error": "In our tests on over 100 crystals, our DFT code's and VASP's mean charges of an element differed by 0.01 e in the median, and by about 0.3 e at most, in perchlorates, where our DFT code's match a calculation with all the electrons."}, "notes": ["Sites are numbered by element in the order of the structure's list, and are given only where an element's atoms differ by 0.05 e or more.", "A Bader charge is not an oxidation state: in a salt it's usually smaller, and in an alloy it also counts how the atoms share the space.", "Our own script averages the atoms' charges, and gives any maximum of the density on a bond between two like atoms of a non-metal or metalloid to those atoms.", "The values leave out spin–orbit coupling.", "The remaining notes are on the crystal's structure and ground state.", "The magnetic orders were compared without spin–orbit coupling, which is strong on Ru, and can change which is lowest.", "r²SCAN can choose the wrong magnetic order, or give one to a crystal that really has none."], "caution": "The crystal's structure or ground state is in some doubt; see the notes after the results.", "values": {"mean_charges_e": {"Mg": 1.76, "Hg": 0.91, "Ru": 1.83, "O": -1.19}, "charges_of_unlike_sites_e": {"O1": -1.25, "O2": -1.16}, "mean_basin_volumes_Å3": {"Mg": 4.7, "Hg": 22.8, "Ru": 10.8, "O": 13.9}}, "structure": {"cell": {"a": 5.327, "b": 9.326, "c": 6.071, "beta": 97.95}, "sites": [["Mg", "4g", 0, 0.341, 0], ["Hg", "4h", 0, 0.1634, 0.5], ["Ru", "2a", 0, 0, 0], ["O", "4i", 0.3328, 0, 0.1652], ["O", "8j", 0.1294, 0.1667, 0.8252]], "relaxed_in": "r²SCAN", "starting_structure": "a calculated one from the Alexandria database"}, "ground_state": {"method": "r²SCAN", "program": "our DFT code", "energy_above_hull_meV_per_atom": 44, "magnetic_order": "antiferromagnetic"}, "notes_on_the_results": {"notes": ["The remaining notes are on the crystal's structure and ground state.", "Without a U, the gap in r²SCAN of a compound with moments on an open d shell can be several times too narrow."]}, "run_times": {"this_property": ["Our DFT code, r²SCAN single point with Bader charges (22 atoms, 144 k-points, spin-polarised): 40 s on 16 vCPUs (Intel Xeon)."]}}